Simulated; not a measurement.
{"material": "amorphous La₀.₆Ga₀.₄O₁.₅ on monolayer WS₂", "family": "amorphous insulators on monolayer channels", "design": {"channel": "WS2", "host": "La", "guest": "Ga", "share": 0.4, "nitrogen": 0}, "what": "one cell of amorphous La₀.₆Ga₀.₄O₁.₅", "formula": "Ga16La24O60", "method": "Quenched from the melt with the learned potential PET-MAD, which also gave the vibrations, and relaxed with its cell in r²SCAN (our DFT code). The gap with vibrations is from one snapshot, so its difference from the gap at rest is noisy. A gap is at Γ. It passes over one filled level for every 20 anions, and up to as many empty ones that are spread over fewer than ten atoms. The optical permittivity is from r²SCAN in VASP.", "check_against_measurements": {"summary": "This method failed its check, against 20 barriers for holes by photoemission on MoS₂ and WS₂ of one or more layers. A change of insulator was 1.31 eV off (root mean square), where 0.5 was allowed and predicting no change gives 1.28. The values were 1.0 eV off, and the worst, one each of TiO₂ and ZnO, 2.5 eV. Three changes of channel on silica were 0.95 eV off, against 0.57. Six conduction edges by internal photoemission were from 0.4 eV too low to 1.4 eV too high. These figures are from before hydrogen was tethered to the anions in the melt. The channel's gap, which the barrier for electrons subtracts, is unchecked, as are the density, the permittivity and the bonds.", "properties": {}}, "caveats": ["By our own rule, a cell is partly crystallised if its cations' strongest Bragg peak is over half a perfect crystal's. Glassy ones have 0.15 to 0.4 of it, and some lie between.", "The hybrid's gaps of these glasses can miss those of real films by about 2 eV either way. Silica's is 9.9 eV against a measured 8.9 (Afanas'ev and Stesmans, 2000)."], "quench_ps": 13.8, "partly_crystallised": false, "density_g_cm3": 5.6, "optical_permittivity_zz": 3.797, "gap_ev": {"r2scan": 3.643, "hse06": 4.65, "dielectric_dependent_pbe0": 5.507, "dielectric_dependent_pbe0_with_vibrations": 5.391}, "cations": {"Ga": {"anions_around": 4.188, "median_bond_angstrom": 1.859}, "La": {"anions_around": 6.25, "median_bond_angstrom": 2.465}}, "largest_force_left_ev_angstrom": 0.021, "structure_from_learned_potential": {"lattice_angstrom": [[11.676, 0.0, 0.0], [0.0, 11.676, 0.0], [0.0, 0.0, 11.676]], "sites_fractional": [["Ga", 0.817, 0.5196, 0.0236], ["Ga", 0.1718, 0.1787, 0.5908], ["Ga", 0.2848, 0.7915, 0.7818], ["La", 0.0804, 0.9782, 0.8332], ["La", 0.9983, 0.6238, 0.8589], ["O", 0.9552, 0.5121, 0.2935], ["O", 0.5583, 0.0396, 0.8782], ["Ga", 0.6883, 0.5379, 0.7908], ["O", 0.5365, 0.7288, 0.3201], ["O", 0.8088, 0.1027, 0.4481], ["O", 0.1693, 0.1991, 0.2192], ["O", 0.0323, 0.8722, 0.0787], ["O", 0.593, 0.6606, 0.7274], ["Ga", 0.2575, 0.2274, 0.0947], ["O", 0.3181, 0.6279, 0.7559], ["O", 0.1513, 0.7721, 0.877], ["O", 0.4259, 0.4321, 0.5613], ["O", 0.059, 0.1111, 0.9698], ["La", 0.0384, 0.3246, 0.3928], ["O", 0.8952, 0.3939, 0.5197], ["La", 0.9617, 0.6981, 0.2319], ["O", 0.9945, 0.7493, 0.6771], ["Ga", 0.8132, 0.2818, 0.1282], ["O", 0.1497, 0.7349, 0.3317], ["La", 0.349, 0.7783, 0.2855], ["O", 0.8759, 0.6685, 0.0285], ["La", 0.6838, 0.2072, 0.8542], ["La", 0.3734, 0.3596, 0.3694], ["O", 0.7204, 0.5998, 0.4585], ["O", 0.3362, 0.3346, 0.7752], ["O", 0.7566, 0.4324, 0.1425], ["O", 0.5238, 0.4715, 0.7995], ["O", 0.3059, 0.0982, 0.5984], ["La", 0.3978, 0.413, 0.9611], ["O", 0.2773, 0.9584, 0.8378], ["La", 0.7345, 0.4277, 0.35], ["La", 0.0254, 0.0756, 0.1531], ["La", 0.6172, 0.8661, 0.7654], ["O", 0.3505, 0.1334, 0.0101], ["O", 0.6273, 0.9967, 0.363], ["La", 0.0885, 0.821, 0.5144], ["O", 0.7411, 0.3866, 0.7532], ["O", 0.2615, 0.8401, 0.6285], ["O", 0.4551, 0.989, 0.1873], ["O", 0.1049, 0.5948, 0.526], ["Ga", 0.8738, 0.8534, 0.6903], ["Ga", 0.4646, 0.6337, 0.8257], ["La", 0.599, 0.6496, 0.1157], ["O", 0.4371, 0.7977, 0.8343], ["O", 0.7622, 0.7456, 0.2116], ["La", 0.0232, 0.2891, 0.8684], ["O", 0.5396, 0.2236, 0.7], ["O", 0.4716, 0.1754, 0.3696], ["Ga", 0.3607, 0.9523, 0.5752], ["O", 0.9463, 0.2673, 0.2117], ["O", 0.6701, 0.3203, 0.5108], ["O", 0.9193, 0.7634, 0.426], ["O", 0.4502, 0.6022, 0.9858], ["O", 0.6836, 0.549, 0.9503], ["La", 0.4256, 0.9226, 0.9994], ["La", 0.7187, 0.8067, 0.3944], ["La", 0.5205, 0.5986, 0.4921], ["O", 0.7444, 0.8469, 0.6042], ["O", 0.839, 0.8918, 0.8399], ["O", 0.3785, 0.3236, 0.1568], ["O", 0.2906, 0.8127, 0.0994], ["Ga", 0.474, 0.3663, 0.6942], ["La", 0.5199, 0.1865, 0.1371], ["La", 0.8959, 0.5975, 0.5622], ["La", 0.6089, 0.1352, 0.5311], ["O", 0.1882, 0.3358, 0.9974], ["O", 0.365, 0.9319, 0.4169], ["O", 0.9717, 0.9688, 0.6332], ["O", 0.6137, 0.8153, 0.0155], ["O", 0.8287, 0.2135, 0.9902], ["O", 0.5416, 0.4657, 0.3377], ["O", 0.5072, 0.9694, 0.6264], ["O", 0.3379, 0.6105, 0.4137], ["O", 0.8299, 0.6034, 0.7504], ["Ga", 0.1527, 0.7731, 0.0398], ["Ga", 0.7559, 0.0792, 0.3019], ["Ga", 0.788, 0.329, 0.6157], ["La", 0.805, 0.8628, 0.0412], ["O", 0.0699, 0.4601, 0.7693], ["O", 0.7063, 0.2135, 0.232], ["O", 0.8409, 0.9956, 0.2037], ["O", 0.1895, 0.4501, 0.3146], ["O", 0.0493, 0.142, 0.4927], ["O", 0.2017, 0.3182, 0.5203], ["Ga", 0.4692, 0.0208, 0.3371], ["Ga", 0.9152, 0.0983, 0.5643], ["O", 0.1104, 0.626, 0.0811], ["Ga", 0.1834, 0.5885, 0.3901], ["La", 0.3752, 0.1307, 0.7977], ["La", 0.0842, 0.4405, 0.1368], ["La", 0.2258, 0.4778, 0.6548], ["O", 0.9482, 0.4449, 0.9809], ["O", 0.1204, 0.1627, 0.7393], ["O", 0.5507, 0.2849, 0.9754], ["O", 0.8286, 0.1821, 0.67]]}, "structure_after_r2scan": {"lattice_angstrom": [[11.81, 0.183, -0.037], [0.183, 11.786, 0.032], [-0.037, 0.032, 11.526]], "sites_fractional": [["Ga", 0.8187, 0.5177, 0.0233], ["Ga", 0.1667, 0.1811, 0.59], ["Ga", 0.2823, 0.7937, 0.7826], ["La", 0.083, 0.9866, 0.8315], ["La", 0.9932, 0.6308, 0.861], ["O", 0.9713, 0.5143, 0.2915], ["O", 0.562, 0.0409, 0.885], ["Ga", 0.6861, 0.5353, 0.7871], ["O", 0.5347, 0.7224, 0.3147], ["O", 0.8133, 0.0895, 0.4445], ["O", 0.1749, 0.1995, 0.2213], ["O", 0.0282, 0.8722, 0.0806], ["O", 0.5889, 0.6597, 0.724], ["Ga", 0.2603, 0.2264, 0.0943], ["O", 0.3153, 0.6296, 0.7572], ["O", 0.1474, 0.7794, 0.8732], ["O", 0.4217, 0.4306, 0.5627], ["O", 0.0606, 0.1153, 0.9739], ["La", 0.0424, 0.3304, 0.3869], ["O", 0.8891, 0.3864, 0.5132], ["La", 0.959, 0.6995, 0.2331], ["O", 0.9808, 0.7456, 0.6762], ["Ga", 0.8172, 0.2831, 0.1282], ["O", 0.145, 0.7357, 0.3297], ["La", 0.3477, 0.7803, 0.2891], ["O", 0.8662, 0.668, 0.0314], ["La", 0.6862, 0.2084, 0.8537], ["La", 0.3752, 0.3472, 0.3747], ["O", 0.7175, 0.5924, 0.4615], ["O", 0.3415, 0.3339, 0.7794], ["O", 0.7637, 0.4349, 0.1472], ["O", 0.5234, 0.4719, 0.7975], ["O", 0.299, 0.0986, 0.6005], ["La", 0.4032, 0.4144, 0.9644], ["O", 0.2774, 0.9617, 0.8394], ["La", 0.7252, 0.4184, 0.3514], ["La", 0.0329, 0.0753, 0.1589], ["La", 0.6157, 0.8618, 0.7751], ["O", 0.3526, 0.1306, 0.0095], ["O", 0.6339, 0.994, 0.3562], ["La", 0.0836, 0.8093, 0.5195], ["O", 0.7372, 0.3849, 0.7452], ["O", 0.2562, 0.8456, 0.6281], ["O", 0.4547, 0.9844, 0.1883], ["O", 0.1049, 0.5922, 0.5257], ["Ga", 0.8705, 0.8624, 0.6874], ["Ga", 0.4623, 0.6335, 0.8238], ["La", 0.6062, 0.6558, 0.1095], ["O", 0.433, 0.7962, 0.8347], ["O", 0.762, 0.7591, 0.2148], ["La", 0.022, 0.2949, 0.8711], ["O", 0.543, 0.2223, 0.6981], ["O", 0.4759, 0.168, 0.3738], ["Ga", 0.3569, 0.9541, 0.5795], ["O", 0.947, 0.2628, 0.2152], ["O", 0.6695, 0.302, 0.5049], ["O", 0.9117, 0.7563, 0.4296], ["O", 0.4538, 0.6022, 0.9869], ["O", 0.685, 0.542, 0.9485], ["La", 0.42, 0.9229, 0.0008], ["La", 0.7123, 0.7995, 0.3994], ["La", 0.5159, 0.5922, 0.4925], ["O", 0.7367, 0.874, 0.6074], ["O", 0.8409, 0.8931, 0.8409], ["O", 0.3811, 0.3169, 0.1575], ["O", 0.2852, 0.8175, 0.0998], ["Ga", 0.4755, 0.3641, 0.6954], ["La", 0.5215, 0.1778, 0.1349], ["La", 0.8955, 0.5869, 0.5646], ["La", 0.6213, 0.1165, 0.5379], ["O", 0.1922, 0.3369, 0.9965], ["O", 0.3777, 0.9284, 0.422], ["O", 0.9757, 0.9674, 0.632], ["O", 0.6174, 0.816, 0.0029], ["O", 0.8337, 0.2332, 0.9811], ["O", 0.536, 0.4578, 0.3436], ["O", 0.4979, 0.9748, 0.6418], ["O", 0.3341, 0.6238, 0.4215], ["O", 0.8249, 0.6008, 0.7514], ["Ga", 0.1507, 0.7776, 0.0383], ["Ga", 0.7588, 0.0787, 0.2971], ["Ga", 0.7852, 0.3211, 0.6102], ["La", 0.806, 0.8693, 0.0411], ["O", 0.0656, 0.4688, 0.7665], ["O", 0.7074, 0.2143, 0.2258], ["O", 0.8446, 0.0083, 0.1892], ["O", 0.2015, 0.4538, 0.3139], ["O", 0.0473, 0.1472, 0.4889], ["O", 0.1996, 0.3194, 0.5231], ["Ga", 0.4746, 0.0165, 0.339], ["Ga", 0.9192, 0.0978, 0.5607], ["O", 0.1101, 0.6316, 0.0737], ["Ga", 0.1858, 0.5901, 0.3894], ["La", 0.384, 0.1296, 0.7951], ["La", 0.0958, 0.4501, 0.1334], ["La", 0.2258, 0.4772, 0.6595], ["O", 0.9542, 0.4519, 0.9836], ["O", 0.1087, 0.169, 0.7369], ["O", 0.5517, 0.2828, 0.9756], ["O", 0.8253, 0.1751, 0.6671]]}, "run_times": ["r²SCAN and HSE06 on the channel in our DFT code, 2 runs (3 to 12 atoms): 22 to 28 s each on 16 vCPUs (AMD EPYC, Intel Xeon).", "melt, quench and vibrations of the glass with PET-MAD, 6 runs (100 atoms): 925 to 2,149 s each on 4 vCPUs (AMD EPYC, Intel Xeon).", "r²SCAN relaxation of the glass in our DFT code, 6 runs (100 atoms): 144 to 600 s each on 16 vCPUs (AMD EPYC).", "levels of the glass in our DFT code, once with HSE06 and twice with dielectric-dependent PBE0, 6 runs (100 atoms): 343 to 1,923 s each on 16 vCPUs (AMD EPYC, Intel Xeon).", "melt and quench of the film with PET-MAD, 16 runs (122 atoms): 1,922 to 2,741 s each on 4 vCPUs (AMD EPYC).", "relaxation of the sheet on the film with PET-MAD and D3, 16 runs (158 atoms): 393 to 560 s each on 4 vCPUs (AMD EPYC).", "r²SCAN+rVV10 relaxation of the stack in our DFT code, 16 runs (158 atoms): 78 to 249 s each on 16 vCPUs (AMD EPYC, Intel Xeon)."]}